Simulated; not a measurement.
{"formula": "LaFeCoB2", "space_group": "I-4m2", "property": "Bader charges", "method": {"name": "r²SCAN, with Bader's analysis of the density", "program": "our DFT code", "known_error": "In our tests on over 100 crystals, our DFT code's and VASP's mean charges of an element differed by 0.01 e in the median, and by about 0.3 e at most, in perchlorates, where our DFT code's match a calculation with all the electrons."}, "notes": ["A Bader charge is not an oxidation state: in a salt it's usually smaller, and in an alloy it also counts how the atoms share the space.", "Our own script averages the atoms' charges, and gives any maximum of the density on a bond between two like atoms of a non-metal or metalloid to those atoms.", "Electrons between the atoms, as in an electride, count as an atom's unless the density has a maximum there.", "The remaining notes are on the crystal's structure and ground state.", "r²SCAN puts the magnetic metals Cr, Fe and Co too low in energy beside many of their compounds, so one that has been made can seem unstable, most of all where that element is among its competing phases."], "structure": {"cell": {"a": 3.652, "c": 10.043}, "sites": [["La", "2a", 0, 0, 0], ["Fe", "2c", 0, 0.5, 0.25], ["Co", "2d", 0, 0.5, 0.75], ["B", "4e", 0, 0, 0.324]], "relaxed_in": "r²SCAN", "starting_structure": "a calculated one from the Open Quantum Materials Database"}, "values": {"mean_charges_e": {"La": 1.54, "Fe": -0.01, "Co": -0.19, "B": -0.67}, "mean_basin_volumes_Å3": {"La": 20.7, "Fe": 11.4, "Co": 11.6, "B": 11.6}}, "ground_state": {"method": "r²SCAN", "program": "our DFT code", "energy_above_hull_meV_per_atom": 67, "magnetic_order": "none"}, "run_times": {"this_property": ["Our DFT code, r²SCAN single point with Bader charges (5 atoms, 1,600 k-points): 20 s on 4 vCPUs (AMD EPYC)."]}}